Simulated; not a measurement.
{"material": "amorphous SiO₂/largely crystalline HfO₂ with an oxide layer of 75% Al and 25% V", "family": "dipole layers between amorphous silica and largely crystalline hafnia", "design": {"dopant": "V", "codopant": "Al", "share": 75}, "added_cations_1e14_per_cm2": {"Al": 5.44, "V": 1.81}, "method": "Learned potentials made this structure. NEP89 quenched the two films, and PET-MAD relaxed them, and then, with every mass set to 25 u, melted the middle of the stack at 5000 K, held it at 3200 K for 4.5 ps, cooled it to 1400 K in 9 ps and then to 100 K, and relaxed it. r²SCAN at 500 eV (PAW, Γ point, dipole correction) then relaxed it for up to 12 steps, towards 0.12 eV/Å. Atoms tagged 0 stayed where the potentials put them, and those tagged 2 moved as one body. The undoped stacks' and crystalline oxides' values were calculated beforehand in the DFT code, with the same PAW files. A threshold shift is the vacuum step of a blank, which is the same stack with a layer of HfO₂, less this stack's.", "check_against_measurements": "This method missed its check: for six elements, differences between mean shifts were 0.32 V off, where 0.25 was allowed and predicting no change gives 0.44. That supports a large change's direction, and not its size. The other quantities are unchecked. Measured with Al alone, in other stacks: +40 mV for each 10¹⁴/cm² (Suarez-Segovia et al., IEEE Electron Device Letters), and +0.12 V for 0.56 nm of its oxide (Zheng et al., IEEE Transactions on Electron Devices, 2022). No measured shift was compared for V.", "limits": "There is no silicon channel, gate metal or fixed charge, and the layer was put at the interface by hand. The potentials have no explicit long-range electrostatics. PET-MAD's energies favour large dipoles more than r²SCAN's do, so it probably exaggerates differences between layers. The slab's free faces can set its gap. The melt's height is fixed by an assumed volume for each oxide, which the added thickness mostly repeats.", "note": "This is one small glass. Its step scatters from glass to glass by 0.6 to 1.2 V, depending on the layer, so only the mean of many is a prediction. A state's shares are as the DFT code divides it among the atoms, and another division would give other shares.", "zero_of_the_shifts": "The blank only adds HfO₂ to HfO₂, which should shift nothing, yet its vacuum step lies 0.26 ± 0.05 V from that of the stack with no layer, for an unknown cause. So the zero of these shifts is unsure by about that much, and those from the blank were mostly more negative than the measured ones.", "threshold_shift_of_all_cells_V": {"mean": 0.284, "standard_error": 0.077, "cells": 127, "mean_from_the_stack_with_no_layer": 0.555}, "r2SCAN": {"vacuum_step_hafnia_less_silica_eV": -2.648, "slab_gap_eV": 2.458, "highest_filled_state_shares": {"O": 0.96, "Si": 0.03, "Hf": 0.01, "Al": 0.01, "V": 0.0}, "lowest_empty_state_shares": {"O": 0.27, "Si": 0.02, "Hf": 0.01, "Al": 0.01, "V": 0.7}, "threshold_shift_V": 1.621, "largest_force_left_eV_per_angstrom": 0.087, "dopants": {"Al": {"effective_coordination_number": 3.92, "oxygen_bond_angstrom": 1.777, "share_of_its_oxygens_on_Si": 0.24, "share_of_its_oxygens_on_Hf": 0.62}, "V": {"effective_coordination_number": 3.69, "oxygen_bond_angstrom": 1.702, "share_of_its_oxygens_on_Si": 0.25, "share_of_its_oxygens_on_Hf": 0.5}}, "Si_O_Si_bridges": 44, "oxygens_on_one_Si": 8, "O_O_bonds": 0}, "structure_from_the_learned_potentials": {"cell_angstrom": [10.5, 10.5, 29.0], "elements": "O Si O Si O O O O O O Si O Si O O O O Si O Si O O O Si O O Si O O O O Si Si Si O O Si O Si O O O O O O O Si Si Si O Si O Si Si O Si O O O O Si O Si Si O O O O O O Si O O Hf O O O O O O O Hf O O Hf O O Hf Hf Hf Hf O O O O O Hf O O O O O Hf O Hf Hf Hf O Hf O Hf Hf O O O Hf O Hf Hf O O O O Hf O O O O O O Hf O O Hf O O Hf O O Hf Hf O O O Al O V O O O V O Al O O Al Al O O O O O O Al Al O", "tags": "1000110001011011010110111001100111110001110011100010011110000100000001001121121222111222111222112121122121211221121121122122122221122211211222111111111111111111111111", "positions_angstrom": [[1.506, 3.694, 9.837], [8.499, 0.38, 6.523], [6.005, 5.307, 8.115], [9.253, 5.872, 7.058], [8.355, 2.718, 11.512], [6.717, 3.933, 10.214], [2.183, 1.842, 8.304], [8.112, 10.235, 7.966], [0.698, 2.908, 6.383], [6.097, 9.092, 9.487], [9.8, 2.844, 7.23], [9.03, 5.101, 10.486], [1.031, 2.206, 9.404], [5.594, 0.103, 7.497], [2.84, 4.311, 11.994], [8.914, 0.263, 10.962], [1.512, 9.627, 7.972], [6.177, 8.009, 10.688], [10.091, 1.973, 8.567], [8.891, 6.648, 9.97], [4.236, 3.927, 9.676], [7.318, 10.379, 5.511], [6.803, 1.125, 9.731], [2.87, 4.42, 10.414], [6.85, 8.738, 11.953], [7.854, 5.862, 6.226], [1.434, 7.113, 6.209], [0.532, 9.56, 12.027], [2.758, 8.561, 9.923], [1.994, 0.681, 5.943], [9.397, 4.352, 7.597], [0.38, 7.95, 12.182], [10.357, 0.458, 11.672], [6.446, 9.906, 12.956], [10.168, 7.654, 13.618], [4.717, 7.416, 11.149], [5.011, 2.874, 6.308], [5.503, 6.865, 6.008], [4.252, 7.87, 6.016], [7.312, 6.949, 10.253], [1.957, 7.417, 12.115], [0.864, 1.321, 10.757], [9.069, 6.907, 8.322], [4.816, 9.271, 5.3], [9.972, 7.463, 10.891], [2.774, 6.003, 10.058], [7.883, 4.263, 11.274], [2.5, 8.381, 8.364], [2.096, 2.129, 6.699], [8.59, 2.023, 6.501], [3.084, 7.321, 10.914], [5.71, 4.23, 5.727], [5.738, 3.947, 8.992], [6.482, 5.184, 13.988], [6.698, 6.614, 14.734], [7.668, 1.305, 11.09], [6.749, 4.77, 18.257], [1.685, 7.072, 7.828], [0.053, 6.23, 6.09], [9.991, 10.393, 6.217], [1.025, 9.971, 6.442], [7.399, 5.028, 12.609], [6.66, 10.376, 8.678], [6.28, 5.552, 6.514], [3.852, 8.416, 7.482], [5.303, 1.534, 5.426], [3.381, 3.003, 6.274], [5.571, 2.79, 7.853], [1.128, 8.597, 5.614], [8.215, 1.552, 15.48], [5.718, 0.02, 5.874], [2.946, 6.941, 5.523], [0.59, 5.034, 16.067], [6.272, 2.401, 15.819], [6.477, 9.133, 21.88], [2.462, 5.639, 17.66], [0.988, 7.719, 19.259], [6.475, 3.886, 21.882], [5.205, 8.928, 16.096], [8.228, 3.56, 23.692], [8.227, 8.812, 23.693], [4.725, 5.001, 22.175], [6.085, 7.358, 17.718], [1.328, 0.033, 20.036], [10.021, 0.96, 19.583], [9.976, 9.135, 21.877], [1.234, 1.118, 23.64], [8.226, 10.249, 22.167], [1.126, 3.887, 18.048], [2.9, 1.465, 19.623], [4.961, 3.704, 18.432], [9.979, 1.16, 21.686], [4.728, 1.118, 23.639], [2.973, 3.888, 21.882], [6.988, 3.993, 14.987], [8.435, 2.389, 19.316], [4.727, 10.248, 22.168], [4.81, 10.391, 19.914], [1.224, 3.558, 23.7], [8.345, 8.269, 16.341], [2.661, 5.894, 14.742], [6.476, 6.411, 21.69], [2.976, 7.664, 23.272], [8.398, 7.654, 19.124], [2.976, 2.411, 23.267], [2.967, 2.032, 15.966], [9.976, 2.414, 23.268], [4.667, 7.716, 19.733], [1.576, 9.546, 17.279], [1.222, 8.811, 23.694], [1.226, 4.999, 22.175], [9.996, 6.466, 19.623], [1.159, 2.391, 16.759], [2.979, 1.164, 21.68], [8.278, 10.44, 20.101], [2.781, 6.759, 19.456], [4.722, 3.558, 23.696], [6.417, 6.454, 19.477], [4.856, 9.074, 18.247], [9.979, 3.883, 21.881], [8.219, 1.121, 23.637], [1.306, 5.267, 20.004], [1.232, 6.371, 23.644], [1.225, 10.251, 22.167], [3.092, 0.362, 17.949], [2.981, 6.414, 21.688], [2.975, 9.139, 21.885], [9.976, 6.41, 21.69], [8.228, 6.37, 23.646], [8.173, 5.283, 20.163], [6.591, 1.055, 19.503], [6.474, 1.161, 21.681], [4.727, 8.808, 23.693], [6.477, 7.662, 23.272], [4.673, 5.236, 19.836], [2.999, 3.169, 18.48], [9.976, 7.666, 23.269], [4.903, 2.349, 19.863], [6.37, 2.198, 17.791], [6.474, 2.413, 23.265], [8.228, 5.0, 22.172], [4.726, 6.368, 23.65], [4.84, 1.12, 15.298], [2.713, 3.046, 14.421], [8.406, 9.096, 18.051], [10.124, 10.021, 15.32], [1.717, 6.186, 16.09], [4.961, 4.898, 13.638], [9.912, 1.137, 13.141], [9.771, 4.831, 18.313], [8.999, 0.472, 14.477], [2.99, 8.245, 17.839], [4.288, 9.961, 15.031], [2.581, 10.267, 15.585], [4.97, 9.656, 13.479], [8.27, 4.065, 18.86], [3.3, 4.486, 13.628], [6.797, 9.964, 18.146], [4.534, 3.38, 16.454], [6.677, 0.893, 12.328], [10.015, 10.027, 18.029], [0.866, 2.47, 19.491], [7.718, 9.843, 14.059], [9.808, 8.239, 15.225], [6.589, 7.734, 16.036], [0.799, 7.813, 16.197]]}, "structure_after_r2SCAN": {"cell_angstrom": [10.5, 10.5, 29.0], "elements": "O Si O Si O O O O O O Si O Si O O O O Si O Si O O O Si O O Si O O O O Si Si Si O O Si O Si O O O O O O O Si Si Si O Si O Si Si O Si O O O O Si O Si Si O O O O O O Si O O Hf O O O O O O O Hf O O Hf O O Hf Hf Hf Hf O O O O O Hf O O O O O Hf O Hf Hf Hf O Hf O Hf Hf O O O Hf O Hf Hf O O O O Hf O O O O O O Hf O O Hf O O Hf O O Hf Hf O O O Al O V O O O V O Al O O Al Al O O O O O O Al Al O", "tags": "1000110001011011010110111001100111110001110011100010011110000100000001001121121222111222111222112121122121211221121121122122122221122211211222111111111111111111111111", "positions_angstrom": [[1.545, 3.629, 9.942], [8.499, 0.38, 6.523], [6.005, 5.307, 8.115], [9.253, 5.872, 7.058], [8.524, 2.577, 11.332], [6.788, 3.902, 10.174], [2.183, 1.842, 8.304], [8.112, 10.235, 7.966], [0.698, 2.908, 6.383], [6.198, 9.002, 9.417], [9.8, 2.844, 7.23], [9.188, 4.963, 10.294], [1.043, 2.178, 9.401], [5.594, 0.103, 7.497], [3.005, 4.295, 12.03], [9.027, 0.106, 10.875], [1.512, 9.627, 7.972], [6.338, 7.934, 10.618], [10.091, 1.973, 8.567], [9.008, 6.546, 9.942], [4.28, 3.843, 9.716], [7.318, 10.379, 5.511], [6.799, 1.047, 9.799], [2.931, 4.365, 10.443], [7.126, 8.675, 11.816], [7.854, 5.862, 6.226], [1.434, 7.113, 6.209], [0.642, 9.383, 11.956], [2.838, 8.508, 9.911], [1.994, 0.681, 5.943], [9.397, 4.352, 7.597], [0.596, 7.765, 12.129], [10.482, 0.275, 11.562], [6.766, 9.727, 12.947], [10.55, 7.382, 13.607], [4.875, 7.364, 11.087], [5.011, 2.874, 6.308], [5.503, 6.865, 6.008], [4.252, 7.87, 6.016], [7.432, 6.806, 10.266], [2.18, 7.314, 12.081], [0.964, 1.176, 10.674], [9.069, 6.907, 8.322], [4.816, 9.271, 5.3], [10.13, 7.278, 10.884], [2.888, 5.934, 10.015], [8.077, 4.123, 11.114], [2.5, 8.381, 8.364], [2.096, 2.129, 6.699], [8.59, 2.023, 6.501], [3.254, 7.255, 10.85], [5.71, 4.23, 5.727], [5.738, 3.947, 8.992], [6.955, 4.896, 13.91], [7.254, 6.252, 14.744], [7.799, 1.161, 11.064], [7.577, 4.359, 18.219], [1.685, 7.072, 7.828], [0.053, 6.23, 6.09], [9.991, 10.393, 6.217], [1.025, 9.971, 6.442], [7.835, 4.844, 12.531], [6.66, 10.376, 8.678], [6.28, 5.552, 6.514], [3.852, 8.416, 7.482], [5.303, 1.534, 5.426], [3.381, 3.003, 6.274], [5.571, 2.79, 7.853], [1.128, 8.597, 5.614], [8.859, 1.266, 15.541], [5.718, 0.02, 5.874], [2.946, 6.941, 5.523], [1.349, 4.706, 16.107], [6.917, 2.006, 15.755], [7.36, 8.679, 21.828], [3.308, 5.271, 17.613], [1.837, 7.332, 19.16], [7.357, 3.432, 21.83], [5.962, 8.566, 16.123], [9.11, 3.106, 23.641], [9.11, 8.358, 23.641], [5.608, 4.547, 22.123], [6.925, 6.976, 17.709], [2.172, -0.433, 19.882], [10.832, 0.564, 19.527], [10.858, 8.68, 21.825], [2.116, 0.664, 23.588], [9.108, 9.795, 22.115], [2.001, 3.546, 18.067], [3.714, 1.124, 19.605], [5.769, 3.282, 18.414], [10.862, 0.706, 21.634], [5.61, 0.664, 23.588], [3.856, 3.434, 21.83], [7.407, 3.62, 14.837], [9.269, 1.978, 19.25], [5.61, 9.794, 22.116], [5.758, 9.929, 19.936], [2.107, 3.104, 23.648], [9.082, 7.907, 16.327], [3.296, 5.651, 14.719], [7.359, 5.957, 21.638], [3.858, 7.21, 23.22], [9.248, 7.249, 19.101], [3.858, 1.957, 23.215], [3.666, 1.61, 15.756], [10.859, 1.96, 23.216], [5.544, 7.285, 19.751], [2.405, 9.111, 17.596], [2.104, 8.357, 23.642], [2.109, 4.545, 22.123], [10.845, 6.063, 19.58], [2.066, 2.038, 16.829], [3.861, 0.71, 21.628], [9.132, 10.017, 20.056], [3.686, 6.321, 19.423], [5.604, 3.104, 23.644], [7.283, 6.039, 19.434], [5.706, 8.68, 18.27], [10.862, 3.429, 21.829], [9.102, 0.667, 23.585], [2.148, 4.896, 19.979], [2.115, 5.917, 23.592], [2.107, 9.796, 22.115], [4.018, -0.056, 18.028], [3.863, 5.96, 21.636], [3.857, 8.685, 21.833], [10.858, 5.956, 21.638], [9.11, 5.916, 23.594], [9.039, 4.85, 20.115], [7.436, 0.654, 19.441], [7.357, 0.707, 21.629], [5.61, 8.354, 23.641], [7.36, 7.208, 23.22], [5.549, 4.823, 19.825], [3.81, 2.959, 18.766], [10.859, 7.212, 23.217], [5.752, 1.904, 19.83], [7.149, 1.813, 17.734], [7.357, 1.959, 23.213], [9.111, 4.546, 22.121], [5.609, 5.914, 23.598], [5.528, 0.686, 15.268], [3.399, 2.724, 14.281], [9.208, 8.691, 18.019], [10.649, 9.737, 15.11], [2.44, 5.895, 16.117], [5.436, 4.688, 13.5], [10.117, 0.974, 13.042], [10.624, 4.423, 18.305], [9.436, 0.168, 14.416], [3.876, 7.798, 17.878], [4.896, 9.519, 15.13], [3.244, 9.853, 15.739], [5.335, 9.306, 13.492], [9.108, 3.658, 18.786], [3.787, 4.26, 13.541], [7.64, 9.586, 18.097], [5.136, 2.892, 16.509], [6.927, 0.76, 12.399], [10.805, 9.62, 17.983], [1.685, 2.054, 19.48], [8.053, 9.646, 14.034], [10.532, 7.956, 15.234], [7.334, 7.384, 16.013], [1.514, 7.514, 16.222]]}, "run_times": ["melt and quench of 2 cells with the learned potential PET-MAD, 64 runs (166 atoms): 2,394 to 5,449 s each on 4 vCPUs (AMD EPYC, Intel Xeon).", "r²SCAN relaxation, 128 runs (166 atoms): 111 to 646 s each on 16 vCPUs (AMD EPYC, Intel Xeon).", "HSE06 single point, 4 runs (166 atoms): 408 to 1,117 s each on 16 vCPUs (AMD EPYC, Intel Xeon)."]}